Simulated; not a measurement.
{"material": "AlN with Mg on 25% of the cation sites and Si on 25% of the cation sites, stress-free", "series": ["AlN with 12 Mg on cation sites and 12 X on cation sites, in a cell of 48 formula units, stress-free: the element X changes", "AlN with n Mg on cation sites and n Si on cation sites, in a cell of 48 formula units, stress-free: the number n changes", "AlN with 12 X on cation sites and 12 Si on cation sites, in a cell of 48 formula units, stress-free: the element X changes"], "method": "Plane-wave PAW DFT in our DFT code, with static nuclei, in a neutral periodic cell of 48 formula units, Al24Mg12Si12N48. Structures were searched with the learned potential PET-MAD, which also proposed the steps, and relaxed on r²SCAN+rVV10's forces at the k-point (¼, ¼, ¼). Values in r²SCAN, PBEsol and LDA are each relaxed again in that functional, on its own lattice, and HSE06's are single points on the r²SCAN+rVV10 structures. Energies, gaps and charges are taken on four k-points that include Γ, after a search for lower electronic states, which also tries spin in the main method, and in the others if the gap is narrow. A gap is between the last filled and the first empty level there, a defect's included. The smooth cutoff is centred at 570 eV, or 510 eV in HSE06. The cell's size and c/a are free, and it keeps its hexagonal or cubic shape. The cations are in one fixed quasi-random arrangement. Coordinations are Hoppe's effective ones, with their weighted bond lengths. The layered structure is the wurtzite's own cell, relaxed with each column's mean buckling held at zero, so it needn't be a minimum. Rock salt and zinc blende have a quasi-random arrangement of their own. Two cells' levels are lined up by the mean electrostatic potential at their N atoms. There is no vibrational, surface or interface energy.", "known_errors": ["The checks against measurements give mean differences, for r²SCAN+rVV10 unless another method is named. Our marks were set beforehand. A value's is in brackets, and changes between compositions or stresses have to be within 50% of their size, with 80% going the right way.", "The lattice constant a, against AlScN and GaScN films: 0.8% off on 13 values (mark 1%); the changes are 31% off; 9 of 9 go the right way. This met our marks.", "The ratio c/a, against AlScN, AlBN, GaScN and ZnMgO films: 0.9% off on 20 values (mark 1.5%); the changes are 33% off; 12 of 12 go the right way. This met our marks.", "The HSE06 gap, against AlScN, AlBN, AlYN and ZnMgO films: 12% off on 13 values (mark 10%); the changes are 39% off; 7 of 8 go the right way. This missed our marks.", "The dopant's share past which rock salt is lower than wurtzite, against where it first appears in films: 33% off on 4 values (mark 25%). This missed our marks. It's 49% against 35 to 40% in AlScN, 37% against 58% in ZnMgO, and 19% against 30% in AlCrN.", "Other dopants weren't checked, nor the effects of vacancies or strain.", "VASP's r²SCAN+rVV10 differs by 1% on 7 energies (of 339 meV per formula unit on average).", "In undoped crystals, on 33 energies (of 350 meV per formula unit on average), the differences from the RPA are 3% for r²SCAN+rVV10, 5% for r²SCAN, 9% for PBEsol, 6% for LDA and 4% for HSE06.", "A doped cell's stress-free phases are searched twice, the second time harder. So a lower form may remain.", "Another quasi-random arrangement of the dopants changed 36 energies between phases by 5% on average, and 27 meV per formula unit at most."], "energy_over_the_wurtzite_phase_meV_per_formula_unit": {"layered hexagonal (held flat)": {"r²SCAN+rVV10": 268.1, "r²SCAN": 278.7, "PBEsol": 227.5, "LDA": 221.8, "HSE06": 267.1, "methods_agree_on_the_sign": "yes"}, "rock salt": {"r²SCAN+rVV10": 336.2, "r²SCAN": 378.4, "PBEsol": 238.4, "LDA": 218.7, "HSE06": 332.2, "methods_agree_on_the_sign": "yes"}, "zinc blende": {"r²SCAN+rVV10": 52.9, "r²SCAN": 53.3, "PBEsol": 48.7, "LDA": 48.7, "HSE06": 56.2, "methods_agree_on_the_sign": "yes"}}, "lowest_of_these": {"r²SCAN+rVV10": "wurtzite", "r²SCAN": "wurtzite", "PBEsol": "wurtzite", "LDA": "wurtzite", "HSE06": "wurtzite"}, "changes": {"from": "AlN, stress-free", "the layered hexagonal (held flat) phase's energy over the wurtzite phase's, in meV per formula unit": {"r²SCAN+rVV10": 50.7, "r²SCAN": 51.3, "PBEsol": 42.8, "LDA": 40.6, "HSE06": 51.2, "methods_agree_on_the_sign": "yes"}, "the rock salt phase's energy over the wurtzite phase's, in meV per formula unit": {"r²SCAN+rVV10": 35.3, "r²SCAN": 36.2, "PBEsol": 29.7, "LDA": 24.7, "HSE06": 41.8, "methods_agree_on_the_sign": "yes"}, "the zinc blende phase's energy over the wurtzite phase's, in meV per formula unit": {"r²SCAN+rVV10": 5.0, "r²SCAN": 5.0, "PBEsol": 4.2, "LDA": 3.6, "HSE06": 3.9, "methods_agree_on_the_sign": "yes"}, "the wurtzite phase's gap, in eV": {"r²SCAN+rVV10": -1.52, "r²SCAN": -1.53, "PBEsol": -1.37, "LDA": -1.44, "HSE06": -1.46, "methods_agree_on_the_sign": "yes"}, "the wurtzite phase's last filled and first empty levels, in eV": {"HSE06": [1.16, -0.3]}}, "phases": {"wurtzite": {"search": "PET-MAD relaxed 51 starts, of which 51 kept this phase, and r²SCAN+rVV10 refined 2.", "r²SCAN+rVV10": {"a_A": 3.124, "c_A": 4.98, "c_over_a": 1.594, "mean_u": 0.3824, "least_and_most_buckling_of_a_column_A": [0.42, 0.75], "volume_per_cation_site_A3": 21.04, "by_element": {"Al": {"coordination": 3.9, "bond_A": 1.885, "bader_charge_e": 2.5}, "Mg": {"coordination": 3.9, "bond_A": 2.035, "bader_charge_e": 1.7}, "Si": {"coordination": 3.7, "bond_A": 1.758, "bader_charge_e": 3.14}, "N": {"coordination": 3.5, "bond_A": 1.859, "bader_charge_e": -2.46}}}, "r²SCAN": {"a_A": 3.128, "c_A": 4.987}, "PBEsol": {"a_A": 3.134, "c_A": 4.992}, "LDA": {"a_A": 3.108, "c_A": 4.951}, "gap_eV": {"r²SCAN+rVV10": 3.37, "r²SCAN": 3.37, "PBEsol": 2.74, "LDA": 2.98, "HSE06": 4.17}}, "layered hexagonal (held flat)": {"r²SCAN+rVV10": {"a_A": 3.305, "c_A": 4.16, "c_over_a": 1.259, "mean_u": 0.5, "least_and_most_buckling_of_a_column_A": [0.0, 0.0], "volume_per_cation_site_A3": 19.67, "by_element": {"Al": {"coordination": 4.5, "bond_A": 1.94, "bader_charge_e": 2.52}, "Mg": {"coordination": 4.8, "bond_A": 2.07, "bader_charge_e": 1.71}, "Si": {"coordination": 4.1, "bond_A": 1.816, "bader_charge_e": 3.14}, "N": {"coordination": 4.2, "bond_A": 1.919, "bader_charge_e": -2.47}}}, "r²SCAN": {"a_A": 3.309, "c_A": 4.166}, "PBEsol": {"a_A": 3.32, "c_A": 4.16}, "LDA": {"a_A": 3.294, "c_A": 4.119}, "gap_eV": {"r²SCAN+rVV10": 2.71, "r²SCAN": 2.73, "PBEsol": 2.09, "LDA": 2.13, "HSE06": 3.43}, "last_filled_and_first_empty_levels'_shifts_from_the_wurtzite_phase_eV": {"HSE06": [0.42, -0.32]}}, "rock salt": {"search": "PET-MAD relaxed 51 starts, of which 51 kept this phase, and r²SCAN+rVV10 refined 2.", "r²SCAN+rVV10": {"a_A": 4.056, "volume_per_cation_site_A3": 16.68, "by_element": {"Al": {"coordination": 5.8, "bond_A": 2.021, "bader_charge_e": 2.54}, "Si": {"coordination": 5.6, "bond_A": 1.923, "bader_charge_e": 3.13}, "Mg": {"coordination": 5.9, "bond_A": 2.112, "bader_charge_e": 1.71}, "N": {"coordination": 5.6, "bond_A": 2.006, "bader_charge_e": -2.48}}}, "r²SCAN": {"a_A": 4.061}, "PBEsol": {"a_A": 4.067}, "LDA": {"a_A": 4.031}, "gap_eV": {"r²SCAN+rVV10": 4.27, "r²SCAN": 4.26, "PBEsol": 3.5, "LDA": 3.62, "HSE06": 4.95}, "last_filled_and_first_empty_levels'_shifts_from_the_wurtzite_phase_eV": {"HSE06": [-0.2, 0.58]}}, "zinc blende": {"search": "PET-MAD relaxed 51 starts, of which 51 kept this phase, and r²SCAN+rVV10 refined 2.", "r²SCAN+rVV10": {"a_A": 4.385, "volume_per_cation_site_A3": 21.08, "by_element": {"Al": {"coordination": 3.8, "bond_A": 1.885, "bader_charge_e": 2.49}, "Si": {"coordination": 3.9, "bond_A": 1.768, "bader_charge_e": 3.13}, "Mg": {"coordination": 3.9, "bond_A": 2.025, "bader_charge_e": 1.69}, "N": {"coordination": 3.6, "bond_A": 1.862, "bader_charge_e": -2.45}}}, "r²SCAN": {"a_A": 4.391}, "PBEsol": {"a_A": 4.397}, "LDA": {"a_A": 4.361}, "gap_eV": {"r²SCAN+rVV10": 2.62, "r²SCAN": 2.67, "PBEsol": 2.05, "LDA": 2.06, "HSE06": 3.33}, "last_filled_and_first_empty_levels'_shifts_from_the_wurtzite_phase_eV": {"HSE06": [0.04, -0.81]}}}, "r²SCAN+rVV10_structure_of_the_wurtzite_phase": {"cell_A": [[9.372, 0.0, 0.0], [0.0, 10.822, 0.0], [0.0, 0.0, 9.96]], "fractional_positions": {"Al": "0.9963 0.9944 0.0005; 0.1714 0.2489 0.0014; 0.9984 0.0004 0.5008; 0.1678 0.2501 0.5031; 0.9986 0.1674 0.7490; 0.1614 0.4149 0.7465; 0.9940 0.6656 0.2477; 0.0038 0.5019 0.5039; 0.0010 0.6650 0.7502; 0.3315 0.1640 0.2480; 0.4990 0.4177 0.2514; 0.4963 0.2499 0.5011; 0.5022 0.9240 0.2511; 0.5036 0.9131 0.7514; 0.8348 0.2523 0.9973; 0.6673 0.9996 0.5006; 0.8372 0.2482 0.5019; 0.6672 0.1689 0.7503; 0.8337 0.4183 0.7483; 0.6663 0.4991 0.0015; 0.8290 0.9208 0.2558; 0.6644 0.5000 0.5032; 0.8344 0.7558 0.5020; 0.6671 0.6682 0.7489", "Mg": "0.0025 0.1637 0.2452; 0.1686 0.4161 0.2481; 0.1655 0.9162 0.2411; 0.1641 0.9124 0.7505; 0.3365 0.9978 0.9911; 0.3311 0.9989 0.5022; 0.3398 0.1669 0.7472; 0.5051 0.4131 0.7513; 0.3327 0.4971 0.0004; 0.3339 0.6702 0.7454; 0.6689 0.0025 0.9982; 0.8300 0.7526 0.9955", "Si": "0.0006 0.4971 0.9990; 0.1724 0.7454 0.0047; 0.1551 0.7540 0.5039; 0.5046 0.2530 0.0014; 0.4967 0.7466 0.9960; 0.3350 0.6605 0.2493; 0.3301 0.4941 0.5081; 0.5038 0.7539 0.4997; 0.6659 0.1704 0.2519; 0.8291 0.4192 0.2503; 0.6655 0.6672 0.2530; 0.8358 0.9223 0.7508", "N": "0.9815 0.9898 0.1829; 0.1776 0.2476 0.1836; 0.0004 0.1674 0.4499; 0.1732 0.4270 0.4519; 0.9810 0.0022 0.6892; 0.1556 0.2540 0.6905; 0.0001 0.1656 0.9427; 0.1461 0.4171 0.9415; 0.9759 0.4995 0.1804; 0.1753 0.7245 0.1860; 0.0031 0.6679 0.4383; 0.1520 0.8999 0.4477; 0.9948 0.5019 0.6901; 0.1532 0.7382 0.6716; 0.0202 0.6538 0.9472; 0.1532 0.8939 0.9589; 0.3465 0.0016 0.1987; 0.5137 0.2501 0.1904; 0.3335 0.1795 0.4359; 0.4918 0.4260 0.4438; 0.3450 0.9896 0.7039; 0.5178 0.2454 0.6781; 0.3497 0.1859 0.9524; 0.5134 0.4065 0.9601; 0.3481 0.5128 0.2039; 0.5026 0.7399 0.1898; 0.3352 0.6704 0.4375; 0.5139 0.8999 0.4374; 0.3260 0.4951 0.6788; 0.5149 0.7503 0.6700; 0.3339 0.6807 0.9530; 0.5106 0.8913 0.9399; 0.6676 0.0151 0.2061; 0.8112 0.2669 0.1922; 0.6677 0.1706 0.4294; 0.8342 0.4210 0.4281; 0.6772 0.9965 0.6931; 0.8324 0.2540 0.6918; 0.6620 0.1829 0.9417; 0.8411 0.4269 0.9434; 0.6739 0.5082 0.2020; 0.8164 0.7460 0.2058; 0.6560 0.6683 0.4326; 0.8307 0.9169 0.4439; 0.6819 0.5100 0.6852; 0.8341 0.7593 0.6960; 0.6430 0.6596 0.9400; 0.8403 0.9209 0.9204"}}, "run_times": ["one phase's search with PET-MAD, and its r²SCAN+rVV10 relaxations in our DFT code, 6 runs (96 atoms): 88 to 378 s each on 8 vCPUs (AMD EPYC, Intel Xeon).", "one route's r²SCAN+rVV10 relaxations and elastic bands in our DFT code, with starts and steps from PET-MAD (96 atoms): 433 s on 8 vCPUs (AMD EPYC).", "r²SCAN+rVV10 single points in our DFT code, with a search for lower electronic states and Bader charges (96 atoms): 859 s on 8 vCPUs (Intel Xeon).", "the phases, bands and saddle relaxed again in r²SCAN, in our DFT code, with steps from PET-MAD (96 atoms): 438 s on 8 vCPUs (Intel Xeon).", "r²SCAN single points in our DFT code, with a search for lower electronic states (96 atoms): 126 s on 8 vCPUs (Intel Xeon).", "the phases, bands and saddle relaxed again in PBEsol, in our DFT code, with steps from PET-MAD (96 atoms): 532 s on 8 vCPUs (Intel Xeon).", "PBEsol single points in our DFT code, with a search for lower electronic states (96 atoms): 124 s on 8 vCPUs (Intel Xeon).", "the phases, bands and saddle relaxed again in LDA, in our DFT code, with steps from PET-MAD (96 atoms): 447 s on 8 vCPUs (Intel Xeon).", "LDA single points in our DFT code, with a search for lower electronic states (96 atoms): 102 s on 8 vCPUs (Intel Xeon).", "HSE06 single points in our DFT code, with a search for lower electronic states (96 atoms): 715 s on 16 vCPUs (AMD EPYC)."]}